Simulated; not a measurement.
{"formula": "Rh2ZnIn", "space_group": "P4/mmm", "property": "electric field gradients and quadrupole couplings", "method": {"name": "r²SCAN", "program": "dft", "known_error": "In our tests on 74 crystals, 83 quadrupole couplings of various elements lay typically 10% from the measured ones, and within 25% four times in five, though small ones can be far off."}, "notes": ["The gradients are for atoms at rest. Vzz is the tensor's principal value of largest size. A coupling is the size of eQVzz/h, for the isotope's tabulated quadrupole moment Q (Stone, IAEA, INDC(NDS)-0833, 2021).", "Spin–orbit coupling is left out, which can move the gradients at and beside In. In our tests it moved some heavy elements' by next to nothing, and Bi's in Bi₂Se₃ by over half."], "caution": "Some of these results are doubtful; see the notes after them.", "structure": {"cell": {"a": 3.105, "c": 6.154}, "sites": [["Rh", "2g", 0, 0, 0.2341], ["Zn", "1c", 0.5, 0.5, 0], ["In", "1d", 0.5, 0.5, 0.5]], "relaxed_in": "r²SCAN", "starting_structure": "a calculated one from the Open Quantum Materials Database"}, "values": {"sites": {"Rh": {"Vzz_1e21_V_per_m2": null}, "Zn": {"Vzz_1e21_V_per_m2": 0.43, "asymmetry": 0.0, "isotope": "67Zn", "quadrupole_coupling_size_MHz": 1.27, "highest_NQR_line_MHz": 0.38}, "In": {"Vzz_1e21_V_per_m2": -0.59, "asymmetry": 0.0, "Vzz_axis": "along c", "isotope": "115In", "quadrupole_coupling_size_MHz": 11.1, "highest_NQR_line_MHz": 1.85}}}, "ground_state": {"method": "r²SCAN", "program": "dft", "energy_above_hull_meV_per_atom": 0, "magnetic_order": "none"}, "notes_on_the_results": {"notes": ["In 10²¹ V/m², Vzz comes out as +0.17 (asymmetry 0.00) at Rh. That isn't given as a value, since it changes much with the k-points.", "By Löwdin's projections, In's p orbital along the axis of Vzz holds 0.83 electrons, and the two across it 0.72 each on average. These counts move charge from anions to cations, so they compare only between sites with like neighbours, and to about 0.03 electron. In our tests an imbalance of under 0.2 electron followed the gradient poorly.", "At Zn, a coarser mesh of k-points may change the gradient by up to a quarter, or by 0.04 × 10²¹ V/m² where it is small."]}, "run_times": {"this_property": ["r²SCAN single point with electric field gradients (4 atoms, 16,848 k-points): 17 s on 16 vCPUs (AMD EPYC).", "r²SCAN single point with electric field gradients (4 atoms, 6,498 k-points): 21 s on 4 vCPUs (AMD EPYC).", "r²SCAN single point (4 atoms, 3,584 k-points): 19 s on 4 vCPUs (AMD EPYC).", "Together these used 7.2 vCPU-minutes."]}}